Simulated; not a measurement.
{"material": "amorphous SiO₂/largely crystalline HfO₂ with an oxide layer of 75% Sr and 25% Li", "family": "dipole layers between amorphous silica and largely crystalline hafnia", "design": {"dopant": "Sr", "codopant": "Li", "share": 25}, "added_cations_1e14_per_cm2": {"Li": 1.81, "Sr": 5.44}, "method": "Learned potentials made this structure. NEP89 quenched the two films, and PET-MAD relaxed them, and then, with every mass set to 25 u, melted the middle of the stack at 5000 K, held it at 3200 K for 4.5 ps, cooled it to 1400 K in 9 ps and then to 100 K, and relaxed it. r²SCAN at 500 eV (PAW, Γ point, dipole correction) then relaxed it for up to 12 steps, towards 0.12 eV/Å. Atoms tagged 0 stayed where the potentials put them, and those tagged 2 moved as one body. The undoped stacks' and crystalline oxides' values were calculated beforehand in the DFT code, with the same PAW files. A threshold shift is the vacuum step of a blank, which is the same stack with a layer of HfO₂, less this stack's.", "check_against_measurements": "This method missed its check: for six elements, differences between mean shifts were 0.32 V off, where 0.25 was allowed and predicting no change gives 0.44. That supports a large change's direction, and not its size. The other quantities are unchecked. No measured shift was compared for Li. Measured with Sr alone, in other stacks: the most negative of five caps of unknown dose (Kirsch et al., Applied Physics Letters, 2008), whose shifts were 0.25 to 0.6 V in size (Sivasubramani et al., VLSI Symposium 2007).", "limits": "There is no silicon channel, gate metal or fixed charge, and the layer was put at the interface by hand. The potentials have no explicit long-range electrostatics. PET-MAD's energies favour large dipoles more than r²SCAN's do, so it probably exaggerates differences between layers. The slab's free faces can set its gap. The melt's height is fixed by an assumed volume for each oxide, which the added thickness mostly repeats.", "note": "This is one small glass. Its step scatters from glass to glass by 0.6 to 1.2 V, depending on the layer, so only the mean of many is a prediction. A state's shares are as the DFT code divides it among the atoms, and another division would give other shares.", "zero_of_the_shifts": "The blank only adds HfO₂ to HfO₂, which should shift nothing, yet its vacuum step lies 0.26 ± 0.05 V from that of the stack with no layer, for an unknown cause. So the zero of these shifts is unsure by about that much, and those from the blank were mostly more negative than the measured ones.", "threshold_shift_of_all_cells_V": {"mean": -1.219, "standard_error": 0.075, "cells": 128, "mean_from_the_stack_with_no_layer": -0.954}, "r2SCAN": {"vacuum_step_hafnia_less_silica_eV": -0.557, "slab_gap_eV": 4.008, "highest_filled_state_shares": {"O": 0.95, "Si": 0.0, "Hf": 0.05, "Sr": 0.0, "Li": 0.0}, "lowest_empty_state_shares": {"O": 0.42, "Si": 0.01, "Hf": 0.56, "Sr": 0.01, "Li": 0.0}, "threshold_shift_V": -1.027, "largest_force_left_eV_per_angstrom": 0.09, "dopants": {"Li": {"effective_coordination_number": 2.67, "oxygen_bond_angstrom": 1.922, "share_of_its_oxygens_on_Si": 0.67, "share_of_its_oxygens_on_Hf": 0.5}, "Sr": {"effective_coordination_number": 5.43, "oxygen_bond_angstrom": 2.537, "share_of_its_oxygens_on_Si": 0.59, "share_of_its_oxygens_on_Hf": 0.7}}, "Si_O_Si_bridges": 38, "oxygens_on_one_Si": 20, "O_O_bonds": 0}, "structure_from_the_learned_potentials": {"cell_angstrom": [10.5, 10.5, 29.0], "elements": "O O Si O O O O Si O O O Si O O O Si O Si Si O O O O O O O Si O Si Si O O O Si O O Si O Si O Si O O O O Si O O Si O Si O O O O Si O O Si O O Si Si O O Si Si O Si Si O O O Hf O Hf O Hf Hf Hf Hf Hf O O O O O Hf O O O O O O O Hf O Hf O Hf O Hf O O Hf O Hf O Hf O O O Hf O O O O Hf O O O O O Hf O Hf Hf O O O Hf O Hf O O O O Hf O Hf O O O O Sr O Li O O Sr Li Sr O Sr O Sr O Sr O", "tags": "011101100111100111110100110110010101000001100110000011000111101100001101111222121222221211121211222122211122121111222122121211211211111122222121111111111111111", "positions_angstrom": [[8.967, 6.445, 8.411], [8.009, 7.5, 14.644], [2.579, 2.736, 11.746], [4.982, 6.76, 9.99], [9.405, 0.626, 8.297], [9.265, 5.271, 12.897], [9.059, 4.74, 10.418], [9.169, 3.607, 6.542], [5.308, 5.463, 5.583], [5.555, 3.023, 13.959], [7.59, 0.335, 10.094], [6.018, 7.739, 10.765], [3.334, 7.3, 12.978], [7.286, 8.563, 8.174], [1.901, 3.538, 7.824], [3.142, 9.886, 16.11], [2.04, 0.398, 16.822], [2.057, 4.326, 9.203], [9.162, 10.484, 9.725], [2.512, 9.695, 9.904], [4.008, 9.13, 7.663], [3.614, 4.755, 9.38], [6.119, 5.39, 8.016], [0.86, 5.498, 9.084], [6.924, 3.853, 11.852], [8.166, 10.262, 15.196], [3.455, 10.267, 8.659], [9.256, 2.852, 12.447], [1.443, 10.36, 11.038], [6.698, 5.622, 6.464], [3.082, 10.198, 5.502], [10.447, 0.423, 10.645], [2.336, 0.606, 7.835], [8.549, 8.723, 15.514], [7.866, 4.524, 6.117], [2.319, 1.101, 11.679], [9.377, 0.523, 6.67], [7.292, 7.122, 6.108], [1.704, 3.716, 6.221], [3.676, 7.601, 5.368], [1.979, 0.696, 6.24], [1.427, 9.16, 12.083], [5.798, 7.687, 12.368], [3.804, 6.419, 7.548], [4.608, 0.813, 9.182], [5.388, 3.722, 12.537], [5.727, 0.736, 11.856], [8.884, 2.026, 6.218], [8.414, 7.812, 9.085], [9.402, 3.874, 8.127], [4.685, 5.792, 8.739], [0.396, 0.261, 6.092], [1.779, 3.38, 10.471], [4.179, 2.984, 11.679], [2.661, 4.949, 5.658], [9.754, 5.168, 9.032], [0.123, 4.007, 5.86], [1.869, 3.301, 13.075], [7.732, 3.616, 16.802], [4.853, 5.233, 12.526], [7.551, 7.401, 10.414], [7.172, 8.71, 6.54], [8.547, 4.227, 11.872], [5.513, 9.187, 10.263], [8.358, 9.813, 6.172], [4.127, 9.036, 6.047], [3.829, 6.07, 5.965], [2.122, 2.226, 5.664], [4.793, 6.668, 13.218], [5.888, 0.275, 10.346], [5.762, 9.239, 5.875], [9.496, 8.879, 9.569], [8.994, 3.671, 17.852], [5.194, 5.229, 19.012], [1.297, 1.585, 19.188], [3.751, 9.44, 22.097], [0.25, 5.558, 23.577], [1.998, 1.603, 23.201], [0.082, 3.91, 13.755], [7.247, 4.196, 22.107], [5.309, 8.35, 18.846], [2.0, 6.855, 23.205], [8.99, 5.606, 21.626], [7.252, 8.003, 23.632], [8.987, 0.355, 21.614], [0.249, 8.001, 23.628], [3.976, 9.647, 19.944], [0.249, 4.192, 22.103], [7.202, 1.556, 18.827], [1.192, 8.828, 19.052], [6.745, 9.498, 19.954], [5.502, 8.325, 21.817], [5.475, 6.88, 17.377], [1.998, 5.605, 21.622], [1.432, 3.549, 17.179], [10.01, 8.258, 17.963], [7.247, 2.75, 23.63], [7.249, 9.441, 22.098], [8.996, 3.079, 21.814], [8.394, 5.837, 19.48], [8.998, 8.325, 21.813], [0.248, 9.44, 22.099], [7.244, 0.308, 23.572], [8.94, 6.333, 17.543], [6.981, 6.404, 16.05], [3.828, 4.161, 20.089], [8.995, 1.605, 23.2], [5.498, 3.079, 21.816], [2.397, 10.461, 18.809], [5.501, 5.607, 21.624], [7.182, 4.327, 20.011], [5.758, 10.161, 17.801], [2.413, 3.283, 18.889], [8.112, 4.703, 15.618], [3.751, 0.306, 23.57], [2.001, 3.076, 21.811], [0.25, 2.749, 23.623], [7.589, 0.227, 17.262], [5.496, 0.356, 21.612], [3.75, 8.0, 23.628], [6.738, 6.851, 19.469], [2.0, 8.326, 21.813], [6.443, 4.465, 17.383], [5.501, 6.854, 23.21], [2.554, 8.809, 15.075], [10.463, 4.797, 16.74], [5.497, 1.601, 23.2], [0.851, 4.546, 19.73], [3.735, 6.841, 19.332], [0.241, 0.308, 23.57], [5.592, 0.753, 19.582], [7.746, 8.494, 16.959], [1.601, 6.561, 19.628], [0.683, 5.466, 14.977], [10.068, 7.091, 19.731], [9.321, 10.201, 18.145], [7.246, 5.559, 23.588], [8.998, 6.856, 23.209], [3.746, 2.748, 23.63], [3.749, 4.192, 22.104], [1.996, 0.353, 21.618], [3.901, 1.626, 18.772], [3.749, 5.558, 23.579], [4.23, 0.303, 15.335], [9.444, 1.883, 19.57], [7.308, 2.127, 16.263], [2.648, 7.884, 11.229], [3.564, 9.029, 17.467], [10.128, 8.51, 15.895], [7.487, 1.567, 13.613], [0.861, 1.874, 16.409], [0.825, 7.651, 13.877], [5.345, 6.514, 14.752], [3.914, 9.915, 13.121], [3.831, 4.438, 17.674], [3.258, 6.646, 16.378], [10.171, 2.995, 15.387], [4.66, 2.577, 16.171], [1.124, 6.43, 17.668]]}, "structure_after_r2SCAN": {"cell_angstrom": [10.5, 10.5, 29.0], "elements": "O O Si O O O O Si O O O Si O O O Si O Si Si O O O O O O O Si O Si Si O O O Si O O Si O Si O Si O O O O Si O O Si O Si O O O O Si O O Si O O Si Si O O Si Si O Si Si O O O Hf O Hf O Hf Hf Hf Hf Hf O O O O O Hf O O O O O O O Hf O Hf O Hf O Hf O O Hf O Hf O Hf O O O Hf O O O O Hf O O O O O Hf O Hf Hf O O O Hf O Hf O O O O Hf O Hf O O O O Sr O Li O O Sr Li Sr O Sr O Sr O Sr O", "tags": "011101100111100111110100110110010101000001100110000011000111101100001101111222121222221211121211222122211122121111222122121211211211111122222121111111111111111", "positions_angstrom": [[8.967, 6.445, 8.411], [7.699, 7.817, 14.67], [2.469, 2.798, 11.782], [4.995, 6.774, 9.963], [9.405, 0.626, 8.297], [9.104, 5.456, 12.859], [9.018, 4.788, 10.402], [9.169, 3.607, 6.542], [5.308, 5.463, 5.583], [5.43, 3.208, 13.955], [7.556, 0.348, 10.07], [6.006, 7.754, 10.766], [3.261, 7.501, 12.961], [7.286, 8.563, 8.174], [1.901, 3.538, 7.824], [2.826, 10.153, 16.033], [1.722, 0.682, 16.715], [2.053, 4.331, 9.202], [9.125, 10.503, 9.724], [2.497, 9.756, 9.922], [4.008, 9.13, 7.663], [3.614, 4.75, 9.371], [6.119, 5.39, 8.016], [0.86, 5.498, 9.084], [6.782, 4.028, 11.824], [7.83, 10.574, 15.228], [3.455, 10.267, 8.659], [9.127, 3.023, 12.454], [1.386, 10.426, 11.023], [6.698, 5.622, 6.464], [3.082, 10.198, 5.502], [10.391, 0.489, 10.637], [2.336, 0.606, 7.835], [8.224, 9.043, 15.539], [7.866, 4.524, 6.117], [2.23, 1.161, 11.714], [9.377, 0.523, 6.67], [7.292, 7.122, 6.108], [1.704, 3.716, 6.221], [3.676, 7.601, 5.368], [1.979, 0.696, 6.24], [1.3, 9.218, 12.044], [5.778, 7.679, 12.361], [3.804, 6.419, 7.548], [4.608, 0.813, 9.182], [5.246, 3.862, 12.518], [5.688, 0.806, 11.838], [8.884, 2.026, 6.218], [8.414, 7.812, 9.085], [9.402, 3.874, 8.127], [4.685, 5.792, 8.739], [0.396, 0.261, 6.092], [1.718, 3.403, 10.462], [4.066, 3.045, 11.699], [2.661, 4.949, 5.658], [9.754, 5.168, 9.032], [0.123, 4.007, 5.86], [1.732, 3.408, 13.078], [7.478, 3.947, 16.805], [4.621, 5.337, 12.507], [7.544, 7.422, 10.417], [7.172, 8.71, 6.54], [8.418, 4.379, 11.858], [5.498, 9.207, 10.283], [8.358, 9.813, 6.172], [4.127, 9.036, 6.047], [3.829, 6.07, 5.965], [2.122, 2.226, 5.664], [4.669, 6.777, 13.203], [5.863, 0.298, 10.348], [5.762, 9.239, 5.875], [9.482, 8.896, 9.574], [8.723, 4.011, 17.875], [4.868, 5.561, 19.002], [0.957, 1.919, 19.055], [3.344, 9.808, 22.064], [-0.158, 5.927, 23.544], [1.591, 1.972, 23.168], [-0.059, 4.108, 13.746], [6.839, 4.564, 22.074], [4.95, 8.687, 18.817], [1.592, 7.224, 23.172], [8.582, 5.974, 21.593], [6.844, 8.372, 23.599], [8.58, 0.723, 21.581], [-0.158, 8.37, 23.595], [3.608, 10.008, 19.902], [-0.159, 4.561, 22.07], [6.867, 1.884, 18.85], [0.876, 9.158, 19.002], [6.366, 9.851, 19.931], [5.095, 8.694, 21.784], [5.156, 7.213, 17.35], [1.591, 5.973, 21.589], [1.155, 3.912, 17.103], [9.686, 8.608, 17.959], [6.839, 3.119, 23.597], [6.841, 9.81, 22.064], [8.588, 3.448, 21.781], [8.053, 6.164, 19.451], [8.591, 8.694, 21.78], [-0.16, 9.809, 22.066], [6.836, 0.677, 23.539], [8.614, 6.678, 17.525], [6.716, 6.694, 16.107], [3.445, 4.53, 20.055], [8.587, 1.973, 23.167], [5.09, 3.447, 21.783], [2.071, 10.794, 18.71], [5.093, 5.976, 21.591], [6.768, 4.689, 19.97], [5.415, 10.518, 17.777], [2.094, 3.617, 18.817], [7.94, 5.023, 15.641], [3.343, 0.674, 23.537], [1.593, 3.444, 21.778], [-0.158, 3.117, 23.59], [7.268, 0.556, 17.296], [5.089, 0.724, 21.579], [3.342, 8.368, 23.595], [6.416, 7.2, 19.435], [1.592, 8.694, 21.78], [6.206, 4.845, 17.346], [5.093, 7.223, 23.177], [2.263, 9.041, 15.02], [10.167, 5.147, 16.699], [5.09, 1.97, 23.167], [0.52, 4.89, 19.645], [3.395, 7.181, 19.302], [-0.166, 0.676, 23.537], [5.227, 1.1, 19.556], [7.451, 8.832, 16.998], [1.265, 6.904, 19.589], [0.467, 5.722, 14.926], [9.735, 7.428, 19.715], [9.011, 10.554, 18.163], [6.838, 5.927, 23.555], [8.59, 7.224, 23.176], [3.338, 3.116, 23.597], [3.342, 4.56, 22.071], [1.589, 0.721, 21.584], [3.552, 1.962, 18.692], [3.342, 5.926, 23.546], [3.938, 0.546, 15.267], [9.13, 2.208, 19.572], [7.043, 2.457, 16.299], [2.484, 7.938, 11.3], [3.246, 9.338, 17.416], [9.809, 8.842, 15.894], [7.352, 1.8, 13.625], [0.549, 2.188, 16.454], [0.459, 7.93, 13.882], [5.138, 6.633, 14.754], [3.825, 10.021, 13.116], [3.585, 4.72, 17.63], [2.971, 6.894, 16.317], [9.905, 3.244, 15.346], [4.392, 2.82, 16.124], [0.797, 6.77, 17.615]]}, "run_times": ["melt and quench of 2 cells with the learned potential PET-MAD, 64 runs (159 atoms): 2,457 to 6,247 s each on 4 vCPUs (AMD EPYC, Intel Xeon).", "r²SCAN relaxation, 128 runs (159 atoms): 148 to 805 s each on 16 vCPUs (AMD EPYC, Intel Xeon).", "HSE06 single point, 4 runs (159 atoms): 485 to 818 s each on 16 vCPUs (AMD EPYC, Intel Xeon)."]}